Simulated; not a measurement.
{"formula": "Ni2(SO4)3", "space_group": "R-3", "property": "refractive index and optical absorption", "method": {"name": "r²SCAN+U by independent particles, moved to HSE06's gap, without excitons, local fields, phonons or spin–orbit coupling", "program": "dft", "known_error": "We have no test on magnets, and in our tests on 54 other crystals with direct gaps over 1.2 eV, it missed the refractive index measured below the gap by 3% on average."}, "notes": ["HSE06 can hold up moments and open a false gap in a compound that is really a metal, as many with one d electron or a mixed valence are.", "The onsets share the error of HSE06's gap. In our tests on 44 magnetic insulators of 3d metals, HSE06 missed the measured gap, mostly an edge of absorption, by 0.7 eV on average, and was usually too wide.", "Coordinates of k are in the reciprocal axes of the conventional cell.", "The remaining notes are on the crystal's structure and ground state.", "In our tests on oxides of divalent Mn or Ni, the gap in r²SCAN with a U was mostly too narrow, by up to 1.8 eV.", "r²SCAN+U can choose the wrong magnetic order, or give one to a crystal that really has none."], "caution": "Some of these results are doubtful; see the notes after them.", "values": {"refractive_index_at_long_wavelengths": 3.2, "electronic_permittivity": 10.2, "refractive_index_at_589_nm": 0.22, "refractive_index_at_589_nm_by_polarisation": {"across c": 0.24, "along c": 0.17}, "birefringence_at_long_wavelengths": 0.013, "birefringence_at_589_nm": 0.074, "abbe_number": null, "onset_of_direct_absorption_at_1_per_μm_eV": 1.03, "onset_above_band_gap_eV": 0.0, "onset_of_direct_absorption_at_10_per_μm_eV": 1.05, "direct_absorption_at_589_nm_per_μm": 15, "efficiency_of_an_ideal_solar_cell_0.5_μm_thick_by_direct_absorption_percent": 31.7}, "structure": {"cell": {"a": 8.071, "c": 22.181}, "sites": [["Ni", "6c", 0, 0, 0.1417], ["Ni", "6c", 0, 0, 0.3451], ["S", "18f", 0.0079, 0.2955, 0.2509], ["O", "18f", 0.0178, 0.2166, 0.193], ["O", "18f", 0.0457, 0.8293, 0.0849], ["O", "18f", 0.0884, 0.8588, 0.7022], ["O", "18f", 0.0987, 0.8708, 0.3981]], "relaxed_in": "r²SCAN+U (U = 2.4 eV on Ni)", "starting_structure": "a calculated one from the Materials Project"}, "ground_state": {"method": "r²SCAN+U", "program": "dft", "energy_above_hull_meV_per_atom": 79, "magnetic_order": "antiferromagnetic"}, "notes_on_the_results": {"notes": ["Every transition is moved up by 0.58 eV, which makes the least direct gap 1.03 eV, as in HSE06. That is also its band gap.", "The transition across r²SCAN+U's least direct gap, at the zone-boundary point k = (0.5, 0, 0.5), is weak: its Kane energy 2|p|²/m is 0.11 eV, as a mean over polarisations (0.06 across c and 0.21 along c). No transition at that point up to 3.0 eV higher has a mean Kane energy of 1 eV. But absorption is strong just above that gap, so the transition across the least direct gap doesn't describe the edge.", "Up to 8 eV, the mean ε₂, smoothed, has 7 peaks, of which the lowest in energy and the most prominent are 33 at 1.2 eV, 1.2 at 2.3 eV, 1.3 at 3.0 eV and 1.6 at 4.6 eV.", "Light of 589 nm lies above the direct gap, so the index there is the real part of a complex one, which we haven't tested and which can change fast with the wavelength. The mean index rises by 0.5314 from 656 to 486 nm, for an Abbe number of -1.5, which doesn't count, since the crystal absorbs at or near those wavelengths.", "Sunlight (AM1.5G) offers 46.7 mA/cm² above the band gap of 1.03 eV, of which a film 500 nm thick on a mirror, with no reflection at its front, absorbs 46.7. With only the radiative loss of a perfect absorber with that gap, a film's efficiency would be 31.7%. That is as uncertain as the absorption near the edge.", "The shift exceeds the gap that it corrects, so the strength of the absorption near the edge is uncertain. Where that absorption is strong, the index is uncertain too, even at long wavelengths. In a magnet one shift for all transitions is crude, and those within an ion's own shell, which colour many such crystals, are missing.", "The remaining notes are on the crystal's structure and ground state.", "Learned potentials relaxed some other structures of this formula and put them higher, and DFT didn't calculate them, so one may still be lower."]}, "run_times": {"this_property": ["HSE06 single point with band energies (34 atoms, 16 k-points, bands at 3 k-points, spin-polarised): 3.9 min on 16 vCPUs (Intel Xeon).", "r²SCAN+U single point with independent-particle optics, 2 runs (34 atoms, 100 k-points, spin-polarised): 1.9 min (1 k-point for the optics, 59 empty bands) and 19 min (114 empty bands) on 16 vCPUs (AMD EPYC).", "Together these used 6.5 vCPU-hours."]}}